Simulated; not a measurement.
{"material": "amorphous SiO₂/largely crystalline HfO₂ with an oxide layer of 75% W and 25% Lu", "family": "dipole layers between amorphous silica and largely crystalline hafnia", "design": {"dopant": "Lu", "codopant": "W", "share": 75}, "added_cations_1e14_per_cm2": {"Lu": 1.81, "W": 5.44}, "method": "Learned potentials made this structure. NEP89 quenched the two films, and PET-MAD relaxed them, and then, with every mass set to 25 u, melted the middle of the stack at 5000 K, held it at 3200 K for 4.5 ps, cooled it to 1400 K in 9 ps and then to 100 K, and relaxed it. r²SCAN at 500 eV (PAW, Γ point, dipole correction) then relaxed it for up to 12 steps, towards 0.12 eV/Å. Atoms tagged 0 stayed where the potentials put them, and those tagged 2 moved as one body. The undoped stacks' and crystalline oxides' values were calculated beforehand in the DFT code, with the same PAW files. A threshold shift is the vacuum step of a blank, which is the same stack with a layer of HfO₂, less this stack's.", "check_against_measurements": "This method missed its check: for six elements, differences between mean shifts were 0.32 V off, where 0.25 was allowed and predicting no change gives 0.44. That supports a large change's direction, and not its size. The other quantities are unchecked. No measured shift was compared for Lu. No measured shift was compared for W.", "limits": "There is no silicon channel, gate metal or fixed charge, and the layer was put at the interface by hand. The potentials have no explicit long-range electrostatics. PET-MAD's energies favour large dipoles more than r²SCAN's do, so it probably exaggerates differences between layers. The slab's free faces can set its gap. The melt's height is fixed by an assumed volume for each oxide, which the added thickness mostly repeats.", "note": "This is one small glass. Its step scatters from glass to glass by 0.6 to 1.2 V, depending on the layer, so only the mean of many is a prediction. A state's shares are as the DFT code divides it among the atoms, and another division would give other shares.", "zero_of_the_shifts": "The blank only adds HfO₂ to HfO₂, which should shift nothing, yet its vacuum step lies 0.26 ± 0.05 V from that of the stack with no layer, for an unknown cause. So the zero of these shifts is unsure by about that much, and those from the blank were mostly more negative than the measured ones. This layer's mean shift is negative from the blank and positive from the stack with no layer, so the calculation doesn't show which way it moves a threshold.", "threshold_shift_of_all_cells_V": {"mean": -0.038, "standard_error": 0.074, "cells": 126, "mean_from_the_stack_with_no_layer": 0.243}, "r2SCAN": {"vacuum_step_hafnia_less_silica_eV": -1.772, "slab_gap_eV": 2.381, "highest_filled_state_shares": {"O": 0.91, "Si": 0.03, "Hf": 0.0, "W": 0.01, "Lu": 0.06}, "lowest_empty_state_shares": {"O": 0.35, "Si": 0.0, "Hf": 0.06, "W": 0.59, "Lu": 0.0}, "threshold_shift_V": -0.018, "largest_force_left_eV_per_angstrom": 0.196, "dopants": {"Lu": {"effective_coordination_number": 5.21, "oxygen_bond_angstrom": 2.181, "share_of_its_oxygens_on_Si": 0.67, "share_of_its_oxygens_on_Hf": 0.0}, "W": {"effective_coordination_number": 4.58, "oxygen_bond_angstrom": 1.829, "share_of_its_oxygens_on_Si": 0.31, "share_of_its_oxygens_on_Hf": 0.45}}, "Si_O_Si_bridges": 41, "oxygens_on_one_Si": 14, "O_O_bonds": 0}, "structure_from_the_learned_potentials": {"cell_angstrom": [10.5, 10.5, 30.0], "elements": "O O Si O Si O Si O O O O Si O Si O O Si O O O O O O Si O O O O Si O O O Si Si Si O O Si O O Si O Si O O Si Si O O Si O Si Si O Si Si O O O O O O O O O O O Si O O Si Si Hf O O Hf O Hf Hf O O O O O O Hf O Hf O O O O O Hf Hf O Hf Hf O O Hf Hf O O Hf Hf Hf O O Hf O Hf O O O O O O Hf Hf O O O Hf O Hf O O O O O O O O O O O O Hf O O O Hf Hf O O O O W O O O W Lu O O Lu O O O O O O O O W O W O W W O O", "tags": "11100011000100101010111111001111011110100100110001010000101110011011010122222211221222221121222212211121121121211122221212121121112111112112112111111111111111111111111111111", "positions_angstrom": [[7.61, 3.494, 10.766], [0.22, 3.702, 10.867], [8.191, 7.32, 11.293], [10.055, 2.446, 8.805], [4.059, 4.326, 5.855], [10.076, 6.903, 7.647], [4.901, 6.308, 10.175], [4.484, 9.871, 12.292], [9.13, 8.247, 5.768], [6.52, 6.773, 7.61], [8.006, 0.011, 5.7], [4.22, 0.872, 11.925], [5.602, 4.932, 5.789], [1.937, 6.441, 5.547], [1.312, 7.402, 9.609], [5.473, 0.71, 6.438], [7.828, 4.338, 12.17], [7.048, 4.171, 7.842], [1.65, 4.025, 17.923], [9.766, 10.467, 7.553], [9.353, 0.415, 10.034], [5.415, 7.794, 9.619], [1.538, 0.997, 9.774], [2.977, 1.592, 9.314], [6.085, 5.269, 9.799], [7.547, 5.886, 11.808], [3.003, 5.303, 5.009], [2.064, 6.485, 7.172], [0.334, 0.458, 10.709], [5.346, 2.655, 15.197], [1.132, 4.614, 8.626], [3.493, 5.756, 9.581], [3.913, 1.186, 6.282], [0.352, 7.635, 14.728], [7.418, 4.441, 9.411], [7.462, 8.389, 12.21], [0.769, 9.447, 11.052], [9.46, 9.825, 6.063], [4.735, 6.44, 11.765], [7.665, 1.368, 7.895], [1.809, 9.397, 5.805], [7.985, 7.705, 9.693], [6.841, 5.403, 6.787], [6.835, 9.361, 7.814], [9.76, 7.003, 11.269], [10.334, 3.952, 9.331], [6.793, 7.977, 8.669], [0.389, 10.054, 5.279], [3.007, 0.001, 5.572], [0.335, 4.341, 12.321], [3.948, 2.685, 5.563], [2.774, 4.572, 8.743], [1.074, 7.456, 8.008], [0.328, 6.162, 5.242], [9.141, 1.09, 8.569], [9.542, 6.713, 6.12], [9.308, 4.388, 12.905], [3.537, 4.511, 7.336], [3.036, 3.187, 9.537], [1.206, 3.352, 13.28], [9.003, 4.886, 9.226], [3.166, 1.264, 7.727], [1.465, 8.93, 7.368], [0.208, 1.243, 12.108], [4.132, 1.018, 10.292], [2.218, 7.992, 5.043], [0.293, 8.17, 13.22], [5.418, 3.098, 13.554], [8.254, 5.712, 6.007], [2.804, 1.382, 12.552], [6.946, 0.243, 6.944], [1.366, 1.745, 13.116], [9.872, 8.877, 24.553], [2.868, 2.379, 22.985], [8.117, 4.783, 24.98], [8.121, 0.969, 23.465], [9.866, 2.382, 22.982], [4.619, 0.969, 23.468], [4.824, 5.411, 19.363], [8.046, 1.181, 21.411], [2.869, 7.627, 22.968], [1.12, 10.021, 24.985], [2.841, 9.286, 19.257], [8.123, 10.026, 24.986], [9.87, 5.1, 23.166], [6.371, 8.878, 24.557], [6.369, 10.354, 23.176], [1.122, 6.215, 23.448], [6.423, 6.712, 19.348], [9.827, 4.171, 19.356], [4.617, 10.025, 24.991], [4.672, 6.271, 17.394], [9.875, 7.628, 22.966], [2.871, 3.633, 24.566], [6.37, 3.636, 24.561], [8.118, 2.34, 24.937], [2.899, 2.606, 20.927], [9.868, 3.634, 24.564], [9.872, 10.354, 23.17], [4.49, 3.792, 20.721], [8.648, 5.363, 15.707], [8.148, 5.331, 19.559], [4.621, 2.338, 24.942], [2.808, 1.307, 19.41], [6.348, 7.956, 20.892], [1.12, 0.968, 23.464], [9.971, 2.82, 20.859], [1.061, 6.536, 21.278], [1.12, 7.579, 24.924], [9.823, 7.947, 20.89], [1.12, 4.777, 24.982], [0.954, 5.461, 19.386], [1.339, 3.832, 20.767], [3.256, 9.812, 15.978], [6.37, 5.101, 23.16], [8.123, 7.585, 24.919], [6.365, 2.38, 22.981], [2.872, 5.098, 23.168], [2.854, 7.808, 20.802], [8.121, 6.218, 23.446], [6.679, 5.701, 15.245], [4.622, 4.782, 24.982], [8.111, 6.568, 21.312], [2.87, 8.876, 24.556], [4.585, 9.012, 20.989], [4.466, 10.476, 19.527], [1.116, 2.334, 24.938], [1.099, 6.407, 17.435], [8.149, 3.76, 21.148], [4.751, 1.231, 21.165], [6.372, 7.631, 22.967], [8.091, 9.16, 21.257], [1.112, 1.292, 21.338], [8.253, 5.438, 17.516], [1.062, 9.04, 20.965], [9.816, 6.709, 19.37], [4.624, 7.584, 24.919], [4.5, 7.283, 14.483], [6.427, 2.737, 20.766], [2.87, 10.352, 23.172], [1.497, 6.501, 14.873], [2.901, 6.256, 19.482], [4.62, 6.217, 23.447], [1.084, 0.068, 19.63], [4.268, 4.097, 13.208], [0.684, 8.976, 15.611], [9.532, 9.461, 19.294], [0.996, 0.262, 17.583], [8.125, 0.073, 19.899], [4.322, 3.698, 17.886], [6.359, 8.318, 16.362], [4.696, 6.508, 21.262], [5.514, 6.893, 15.955], [5.448, 8.19, 12.664], [6.513, 9.61, 19.439], [6.482, 4.166, 19.317], [3.121, 5.79, 13.429], [3.017, 4.642, 15.564], [9.751, 1.297, 19.566], [1.224, 5.685, 12.222], [2.63, 7.697, 12.202], [10.406, 4.306, 15.7], [7.066, 1.484, 19.238], [5.372, 1.78, 12.623], [9.427, 7.047, 15.207], [1.68, 10.47, 15.969], [6.932, 3.712, 13.358], [1.012, 7.697, 11.502], [1.078, 0.979, 14.516], [1.465, 4.971, 16.409], [4.315, 2.389, 16.72], [4.909, 0.987, 17.639], [2.681, 1.892, 16.286]]}, "structure_after_r2SCAN": {"cell_angstrom": [10.5, 10.5, 30.0], "elements": "O O Si O Si O Si O O O O Si O Si O O Si O O O O O O Si O O O O Si O O O Si Si Si O O Si O O Si O Si O O Si Si O O Si O Si Si O Si Si O O O O O O O O O O O Si O O Si Si Hf O O Hf O Hf Hf O O O O O O Hf O Hf O O O O O Hf Hf O Hf Hf O O Hf Hf O O Hf Hf Hf O O Hf O Hf O O O O O O Hf Hf O O O Hf O Hf O O O O O O O O O O O O Hf O O O Hf Hf O O O O W O O O W Lu O O Lu O O O O O O O O W O W O W W O O", "tags": "11100011000100101010111111001111011110100100110001010000101110011011010122222211221222221121222212211121121121211122221212121121112111112112112111111111111111111111111111111", "positions_angstrom": [[7.742, 3.573, 10.763], [0.255, 3.824, 10.863], [8.235, 7.479, 11.252], [10.055, 2.446, 8.805], [4.059, 4.326, 5.855], [10.076, 6.903, 7.647], [4.941, 6.25, 10.195], [4.462, 10.046, 12.48], [9.13, 8.247, 5.768], [6.52, 6.773, 7.61], [8.006, 0.011, 5.7], [4.265, 0.971, 11.865], [5.602, 4.932, 5.789], [1.937, 6.441, 5.547], [1.317, 7.394, 9.608], [5.473, 0.71, 6.438], [7.91, 4.48, 12.136], [7.048, 4.171, 7.842], [2.294, 4.625, 18.139], [9.766, 10.467, 7.553], [9.398, 0.44, 10.048], [5.459, 7.77, 9.697], [1.54, 1.154, 9.761], [3.02, 1.605, 9.305], [6.129, 5.25, 9.787], [7.661, 6.01, 11.707], [3.003, 5.303, 5.009], [2.064, 6.485, 7.172], [0.388, 0.545, 10.708], [5.623, 2.482, 14.983], [1.197, 4.553, 8.609], [3.525, 5.772, 9.568], [3.913, 1.186, 6.282], [0.654, 7.96, 14.74], [7.485, 4.466, 9.39], [7.407, 8.532, 12.099], [0.95, 9.555, 10.955], [9.46, 9.825, 6.063], [4.809, 6.316, 11.785], [7.665, 1.368, 7.895], [1.809, 9.397, 5.805], [8.046, 7.754, 9.633], [6.841, 5.403, 6.787], [6.835, 9.361, 7.814], [9.817, 7.326, 11.396], [10.368, 3.954, 9.308], [6.793, 7.977, 8.669], [0.389, 10.054, 5.279], [3.007, 0.001, 5.572], [0.385, 4.488, 12.308], [3.948, 2.685, 5.563], [2.828, 4.552, 8.761], [1.074, 7.456, 8.008], [0.328, 6.162, 5.242], [9.141, 1.09, 8.569], [9.542, 6.713, 6.12], [9.369, 4.545, 12.912], [3.537, 4.511, 7.336], [3.184, 3.193, 9.558], [1.242, 3.497, 13.267], [9.06, 4.913, 9.143], [3.166, 1.264, 7.727], [1.465, 8.93, 7.368], [0.292, 1.296, 12.136], [4.148, 0.907, 10.231], [2.218, 7.992, 5.043], [0.646, 8.464, 13.227], [5.51, 3.134, 13.428], [8.254, 5.712, 6.007], [2.878, 1.621, 12.41], [6.946, 0.243, 6.944], [1.468, 1.902, 13.073], [10.436, 9.673, 24.678], [3.432, 3.176, 23.11], [8.681, 5.58, 25.105], [8.684, 1.766, 23.59], [10.43, 3.178, 23.107], [5.183, 1.766, 23.593], [5.376, 6.204, 19.512], [8.672, 1.966, 21.525], [3.432, 8.423, 23.093], [1.684, 10.818, 25.11], [3.427, 9.987, 19.416], [8.687, 10.822, 25.111], [10.434, 5.896, 23.29], [6.934, 9.674, 24.682], [6.932, 11.15, 23.301], [1.686, 7.011, 23.573], [6.968, 7.467, 19.46], [10.386, 4.88, 19.462], [5.18, 10.821, 25.116], [5.126, 6.61, 17.479], [10.439, 8.424, 23.09], [3.434, 4.429, 24.691], [6.933, 4.432, 24.686], [8.682, 3.136, 25.062], [3.411, 3.313, 21.025], [10.432, 4.43, 24.689], [10.435, 11.15, 23.294], [4.958, 4.533, 20.727], [9.066, 5.702, 15.875], [8.701, 6.046, 19.666], [5.185, 3.134, 25.066], [3.367, 1.996, 19.505], [6.924, 8.696, 21.019], [1.684, 1.765, 23.589], [10.494, 3.525, 20.954], [1.615, 7.3, 21.405], [1.684, 8.375, 25.049], [10.392, 8.668, 21.001], [1.684, 5.574, 25.106], [1.53, 6.161, 19.506], [1.871, 4.566, 20.916], [3.548, 10.073, 15.803], [6.934, 5.897, 23.285], [8.687, 8.381, 25.044], [6.929, 3.176, 23.106], [3.436, 5.894, 23.292], [3.404, 8.564, 20.934], [8.684, 7.014, 23.571], [7.059, 5.623, 15.416], [5.185, 5.578, 25.107], [8.665, 7.342, 21.426], [3.434, 9.672, 24.681], [5.163, 9.753, 21.15], [5.049, 11.181, 19.683], [1.68, 3.131, 25.063], [1.604, 6.935, 17.517], [8.674, 4.504, 21.218], [5.278, 2.01, 21.321], [6.936, 8.427, 23.092], [8.667, 9.959, 21.451], [1.648, 2.034, 21.436], [8.75, 6.092, 17.649], [1.614, 9.793, 21.072], [10.384, 7.41, 19.497], [5.187, 8.38, 25.044], [4.834, 7.244, 14.38], [6.924, 3.493, 20.859], [3.434, 11.148, 23.297], [1.793, 6.822, 14.921], [3.446, 7.025, 19.613], [5.184, 7.013, 23.572], [1.662, 0.761, 19.695], [4.248, 4.057, 13.331], [0.941, 9.283, 15.674], [10.045, 10.149, 19.443], [1.491, 0.555, 17.679], [8.682, 0.787, 20.059], [5.027, 3.775, 17.553], [6.796, 8.323, 16.024], [5.267, 7.262, 21.392], [5.868, 6.915, 15.864], [5.383, 8.274, 12.47], [7.113, 10.283, 19.588], [6.982, 4.916, 19.421], [3.271, 5.862, 13.417], [3.422, 5.102, 15.633], [10.273, 2.01, 19.625], [1.268, 5.844, 12.254], [2.833, 7.784, 12.041], [10.844, 4.695, 15.981], [7.489, 2.171, 19.419], [5.476, 1.941, 12.341], [9.715, 7.344, 15.143], [2.001, 10.758, 15.984], [6.928, 3.903, 13.25], [1.145, 7.827, 11.487], [1.336, 1.215, 14.536], [1.937, 5.433, 16.561], [4.754, 2.368, 16.608], [5.354, 1.023, 17.652], [3.012, 2.144, 16.311]]}, "run_times": ["melt and quench of 2 cells with the learned potential PET-MAD, 64 runs (173 atoms): 2,756 to 6,761 s each on 4 vCPUs (AMD EPYC, Intel Xeon).", "r²SCAN relaxation, 127 runs (173 atoms): 136 to 1,190 s each on 16 vCPUs (AMD EPYC, Intel Xeon).", "HSE06 single point, 4 runs (173 atoms): 491 to 932 s each on 16 vCPUs (AMD EPYC, Intel Xeon)."]}